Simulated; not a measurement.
{"formula": "Y4Fe3B6", "space_group": "C2/m", "property": "vacancy", "of": {"defect": "Y vacancy", "site": ["Y", "4i", 0.4444, 0, 0.2318], "charge": 0}, "method": {"name": "r²SCAN supercell, relaxed in a fixed cell", "program": "dft", "known_error": "In 25 pure metals the vacancy's energy was 0.3 eV from the measured one on average and up to 1.1 eV off; no alloy or metallic compound was checked, and of magnetic compounds only two oxides, whose O vacancies were 0.3 and 0.9 eV too high."}, "notes": ["It is in an antiferromagnetic supercell of 78 atoms that repeats every 9.3 Å.", "An element's sites are numbered in the order in which the structure lists them.", "The remaining notes are on the crystal's structure and ground state.", "r²SCAN puts the magnetic metals Cr, Fe and Co too low in energy beside many of their compounds, so one that has been made can seem unstable, most of all where that element is among its competing phases.", "r²SCAN can give a metal moments that are too large, or that the real one lacks, and can choose the wrong order."], "caution": "Some of these results are doubtful; see the notes after them.", "values": {"formation_energy_with_its_atom_put_in_its_element_eV": 2.21, "the_same_with_no_atom_moved_eV": 3.05, "element_as": "hcp Y (space group P6_3/mmc, ferromagnetic in r²SCAN, unlike the real metal; the moments lower that metal by about 40 meV per Y atom)", "change_of_net_moment_muB": 0.1}, "structure": {"cell": {"a": 9.312, "b": 5.346, "c": 7.526, "beta": 105.2}, "sites": [["Y", "4i", 0.2244, 0, 0.769], ["Y", "4i", 0.4444, 0, 0.2318], ["Fe", "2a", 0, 0, 0], ["Fe", "4i", 0.1279, 0, 0.3315], ["B", "4h", 0, 0.1679, 0.5], ["B", "8j", 0.1669, 0.334, 0.5013]], "relaxed_in": "r²SCAN", "starting_structure": "a calculated one from the Materials Project"}, "ground_state": {"method": "r²SCAN", "program": "dft", "energy_above_hull_meV_per_atom": 75, "magnetic_order": "antiferromagnetic"}, "notes_on_the_results": {"notes": ["Of the sites that DFT relaxed, the cheapest is Y2.", "Relaxing moves the nearest atoms: 6 B by 0.04 Å outwards on average; 3 Y by 0.35 Å inwards on average; 2 Fe by 0.02 Å outwards.", "A learned potential (PET-OMat) gave DFT its first guesses, and found no other low minimum by pushing the atoms around this vacancy. From the undistorted crystal, DFT reached the same energy. The potential also relaxed nearby atoms of other elements into the empty site. Only its lowest result was a further starting structure for DFT, with one Fe moved in from 3.3 Å away. That gave no clearly lower form. Also relaxed: Y1, 0.10 eV higher (its largest move is Y's 0.37 Å); Y2 from a starting structure with another element's atom in the empty site, 0.23 eV higher (its largest move is Fe's 3.81 Å and its shortest new contact is B–Fe at 2.12 Å). Part of that comparison is only on the relaxation's coarser k-points.", "The crystal lies above a mixture that has elemental Y, so Y's chemical potential in it may be above the element's, which would raise the energy by as much.", "The remaining notes are on the crystal's structure and ground state.", "The crystal's relaxation began in space group R-3m with 13 atoms in the primitive cell, and didn't keep that symmetry.", "Against the structure on which the magnetic orders were first compared, the lowest one's relaxation strains the crystal by up to 8.2% and shifts atoms by up to 0.31 Å."]}, "run_times": {"this_property": ["The learned potential PET-OMat, relaxations of a supercell with a vacancy (77 atoms, 2 defect positions): 46 s on 16 vCPUs (Intel Xeon).", "r²SCAN relaxation in a fixed cell, 5 runs (18 k-points, spin-polarised): from 2.1 min (77 atoms, 5 steps) to 4.8 min (78 atoms, 5 steps) on 16 vCPUs (Intel Xeon), summing to 18 min.", "r²SCAN single point, 6 runs (spin-polarised): from 30 s (26 atoms, 54 k-points) to 12 min (77 atoms, 144 k-points) on 16 vCPUs, summing to 37 min.", "r²SCAN relaxation in a fixed cell (77 atoms, 18 k-points, spin-polarised, 5 steps): 8.0 min on 16 vCPUs (Intel Xeon).", "r²SCAN single point (77 atoms, 18 k-points, spin-polarised): 8.0 min on 16 vCPUs (Intel Xeon).", "Together these used 19 vCPU-hours.", "Its runs, timed or not, include those on the perfect crystal, but not any shared ones behind its element's energy.", "Besides those, the learned potential PET-OMat, relaxations with an atom of another element moved into the empty site: 13 min on 16 vCPUs (AMD EPYC), for 64 vacancies at once."]}}